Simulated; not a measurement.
{"formula": "CaLa3C", "space_group": "P2_1/c", "property": "Bader charges", "method": {"name": "r²SCAN, with Bader's analysis of the density", "program": "our DFT code", "known_error": "In our tests on over 100 crystals, our DFT code's and VASP's mean charges of an element differed by 0.01 e in the median, and by about 0.3 e at most, in perchlorates, where our DFT code's match a calculation with all the electrons."}, "notes": ["Sites are numbered by element in the order of the structure's list, and are given only where an element's atoms differ by 0.05 e or more.", "A Bader charge is not an oxidation state: in a salt it's usually smaller, and in an alloy it also counts how the atoms share the space.", "Our own script averages the atoms' charges, and gives any maximum of the density on a bond between two like atoms of a non-metal or metalloid to those atoms.", "Electrons between the atoms, as in an electride, count as an atom's unless the density has a maximum there.", "The remaining notes are on the crystal's structure and ground state.", "r²SCAN can give a metal moments that are too large, or that the real one lacks, and can choose the wrong order."], "structure": {"cell": {"a": 10.172, "b": 6.747, "c": 9.914, "beta": 100.25}, "sites": [["Ca", "4e", 0.0609, 0.1053, 0.1916], ["La", "4e", 0.2189, 0.6107, 0.0696], ["La", "4e", 0.3295, 0.08, 0.9441], ["La", "4e", 0.4403, 0.5723, 0.8185], ["C", "4e", 0.438, 0.743, 0.5535]], "relaxed_in": "r²SCAN", "starting_structure": "a calculated one from the Alexandria database"}, "values": {"mean_charges_e": {"Ca": 0.69, "La": 0.44, "C": -2.0}, "charges_of_unlike_sites_e": {"La1": -0.28, "La2": 0.7, "La3": 0.88}, "mean_basin_volumes_Å3": {"Ca": 29.0, "La": 39.8, "C": 19.1}}, "ground_state": {"method": "r²SCAN", "program": "our DFT code", "energy_above_hull_meV_per_atom": 56, "magnetic_order": "ferromagnetic", "kind_of_order_is_decided_in_this_method": false}, "run_times": {"this_property": ["Our DFT code, r²SCAN single point with Bader charges (20 atoms, 144 k-points, spin-polarised): 57 min on 16 vCPUs (Intel Xeon)."]}}